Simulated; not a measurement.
{"formula": "Ba3In2", "space_group": "I4/mmm", "property": "relaxed structure and formation energy", "method": {"name": "r²SCAN", "program": "dft", "known_error": "On layered and molecular crystals in our tests, it missed measured formation enthalpies by 0.09 eV per atom on average, and without dispersion forces made volumes 4% too large. Its competing phases and elements may have used any of our builds. Put on one zero, their energies agreed within 0.13 meV per atom in nine of ten, but about one magnetic run in fifty ended in another state."}, "notes": ["A learned potential took the relaxation's first steps, and DFT finished it. No distortion of lower symmetry was looked for, except any that an order of spins or orbitals brings, so the crystal may be unstable against one.", "The hull is built from a list of measured and predicted phases of these elements, in the same method. Most of those were relaxed by a learned potential and then loosely by DFT, which in a few left the potential's cell as it was.", "The states at the Fermi level are averaged over about 0.1 eV.", "A label such as Ba1 counts that element's sites, in the structure's order.", "The formation energy is relative to bcc Ba and tetragonal In."], "caution": "Some of these results are doubtful; see the notes after them.", "structure": {"cell": {"a": 4.295, "c": 24.356}, "sites": [["Ba", "2a", 0, 0, 0], ["Ba", "4e", 0, 0, 0.1697], ["In", "4e", 0, 0, 0.4126]], "relaxed_in": "r²SCAN", "before_relaxation": {"source": "a calculated one from the Alexandria database", "space_group": "I4/mmm", "cell": {"a": 4.338, "c": 23.497}, "sites": [["Ba", "2a", 0, 0, 0], ["Ba", "4e", 0, 0, 0.1739], ["In", "4e", 0, 0, 0.4083]]}}, "values": {"formation_energy_eV_per_atom": -0.459, "energy_above_hull_meV_per_atom": 36, "cohesive_energy_eV_per_atom": 2.64, "band_gap_eV": 0.0, "states_at_fermi_level_per_eV_per_atom": 0.42, "unenhanced_sommerfeld_coefficient_mJ_per_K2_per_mol_of_atoms": 0.99, "density_g_per_cm3": 4.74, "volume_Å3_per_atom": 44.93, "magnetic_order": "antiferromagnetic", "kind_of_order_is_decided_in_this_method": true, "net_moment_μB_per_formula_unit": 0.0, "dimensions_of_bonding": 2, "is_polar": false, "nearest_neighbours_Å": {"Ba–In": 3.64}, "neighbours": {"Ba1": "8 In at 3.71 Å and 6 Ba (2 at 4.13 and 4 at 4.29 Å)", "Ba2": "4 In at 3.64 Å and 5 Ba (1 at 4.13 and 4 at 4.29 Å)", "In": "8 Ba (4 at 3.64 and 4 at 3.71 Å)"}, "lowest_mixture_of_other_formulas": [{"formula": "BaIn", "space_group": "Cmcm", "share_of_atoms": 0.541, "formation_energy_eV_per_atom": -0.579, "structure_is_from": "the Materials Project"}, {"formula": "Ba28In11", "space_group": "Imm2", "share_of_atoms": 0.459, "formation_energy_eV_per_atom": -0.395, "structure_is_by_analogy": true}], "energy_above_that_mixture_meV_per_atom": 36}, "notes_on_the_results": {"notes": ["The strongest bonds, judged by their lengths, form layers, and the shortest contact between those is Ba–Ba at 4.95 Å.", "Another structure of this formula, one built by analogy with a form of Ba₃Sn₂, in space group P4_32_12, lies 33 meV per atom below the crystal. That structure has a formation energy of −0.492 eV per atom and 42.3 Å³ per atom, and is listed with 20 atoms in its primitive cell. On its own mesh of k-points, that structure's gap is zero in r²SCAN.", "The relaxed crystal is itself among the listed phases, one from Alexandria.", "Only some starts reach its moments, and DFT often gives such a metal moments that the real one lacks, so this one's may not be real."]}, "run_times": {"relaxation_and_ground_state": ["The learned potential PET-MAD, first guess at the structure, which DFT may not use (5 atoms): 20 s on 4 vCPUs (AMD EPYC).", "r²SCAN single point, 9 runs: from 9 s (5 atoms, 49 k-points, spin-polarised) to 33 s (10 atoms, 64 k-points, spin-polarised, light settings) on 4 vCPUs (Intel Xeon), summing to 2.7 min.", "r²SCAN single point, 2 runs (10 atoms, spin-polarised, light settings): 18 s (64 k-points) and 24 s (100 k-points) on 16 vCPUs.", "r²SCAN relaxation, 4 runs: from 7 s (5 atoms, 512 k-points, 5 steps) to 26 s (10 atoms, 256 k-points, spin-polarised, 5 steps) on 16 vCPUs (AMD EPYC), summing to 54 s.", "r²SCAN relaxation (5 atoms, 243 k-points, 6 steps): 22 s on 4 vCPUs (Intel Xeon).", "r²SCAN single point with band energies (10 atoms, 256 k-points, bands at 134 k-points, spin-polarised): 3.3 min on 16 vCPUs (Intel Xeon).", "Together these used 92 vCPU-minutes."]}}